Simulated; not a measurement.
{"formula": "Cu6ZrWS8", "space_group": "F-43m", "property": "lattice thermal conductivity", "of": {"temperature_K": 300}, "method": {"name": "the phonons' Boltzmann equation with three-phonon, four-phonon and isotope scattering, and wave-like tunnelling between branches, on forces from r²SCAN", "program": "The DFT code, phono3py 4.13 and FourPhonon 1.3, with our own scripts for the force constants", "known_error": "In our test of r²SCAN near 300 K on 44 crystals that are bonded in three dimensions, it lay typically 13% above single crystals' measured values and 50% above polycrystals', and one in ten was off by a factor of 2."}, "notes": ["The crystal is taken as perfectly ordered, and any mixing of its elements on one kind of site, as in a solid solution, would usually lower the conductivity, and greatly if their masses differ widely.", "The conductivity is a mean over directions, for the perfect lattice as it is at 0 K, whether or not that survives to this temperature.", "The force constants were fitted to the forces in 54 randomly displaced supercells, with Born charges found by perturbation theory with r²SCAN.", "The strongest bonds set the cubic forces' share, which says little of a loosely held atom.", "The carriers' medians are weighted by the heat that each mode carries, and that of the free path needn't be the product of the other two. These medians follow whichever modes still carry the heat, so more scattering can raise them.", "Branches are counted from the lowest at each wavevector.", "The phonons' mesh has 343 wavevectors, and a listed mode's share of the heat is that of all its equivalent wavevectors together. The modes nearest Γ also stand for the longer waves that the mesh misses, so their shares, and those of the lowest frequencies, depend on the mesh.", "Tunnelling between branches is in the conductivity, and is left out of the shares of the heat and of the medians.", "An element's sites are numbered in the order in which the structure lists them.", "Wavevectors q are in the reciprocal axes of the conventional cell.", "The values leave out spin–orbit coupling.", "The remaining notes are on the crystal's structure and ground state.", "r²SCAN puts Cu's and Ag's filled d levels too high, so such a compound's gap is typically 0.6 to 1.1 eV too narrow, and can close."], "structure": {"cell": {"a": 10.996}, "sites": [["Cu", "24f", 0.2539, 0, 0], ["Zr", "4a", 0, 0, 0], ["W", "4b", 0.5, 0.5, 0.5], ["S", "16e", 0.1258, 0.1258, 0.1258], ["S", "16e", 0.6185, 0.6185, 0.6185]], "relaxed_in": "r²SCAN", "starting_structure": "a calculated one, made by putting other elements into a structure from the Materials Project or the Crystallography Open Database and relaxing it with the learned potential PET-OMat"}, "values": {"conductivity_W_per_m_K": 2.9, "isotopically_pure_conductivity_W_per_m_K": 2.9, "conductivity_in_100_nm_grains_W_per_m_K": 1.6, "frequency_below_which_heat_is_carried_in_100_nm_grains_cm-1": {"50%": 46, "90%": 68}, "percent_of_heat_by_the_lowest_three_branches_in_100_nm_grains": 73, "lattice_thermal_diffusivity_mm2_per_s": 1.6, "isochoric_heat_capacity_MJ_per_m3_K": 1.81, "heat_carriers": {"median_free_path_nm": 55, "median_speed_km_per_s": 2.2, "median_lifetime_ps": 19, "percent_of_heat_capacity_that_carries_half_the_heat": 0.36}, "frequency_below_which_heat_is_carried_cm-1": {"50%": 34, "90%": 62}, "percent_of_heat_by_frequency_cm-1": {"0 to 20": 15, "20 to 30": 31, "30 to 40": 17, "40 to 50": 14, "50 to 60": 12, "60 to 70": 6, "over 70": 5}, "percent_of_heat_by_branch": {"1": 34, "2": 29, "3": 19, "4": 1, "5": 1, "6": 11, "7 to 48": 4}, "modes_that_carry_the_most_heat": [{"branch": 1, "at": "q = (1/7, 1/7, 1/7)", "equivalent_wavevectors": 8, "frequency_cm-1": 20, "speed_km_per_s": 2.6, "lifetime_ps": 82, "percent_of_heat": 11.0}, {"branch": 2, "at": "q = (1/7, 1/7, 1/7)", "equivalent_wavevectors": 8, "frequency_cm-1": 20, "speed_km_per_s": 2.6, "lifetime_ps": 82, "percent_of_heat": 11.0}, {"branch": 1, "at": "q = (2/7, 0, 0)", "equivalent_wavevectors": 6, "frequency_cm-1": 18, "speed_km_per_s": 2.0, "lifetime_ps": 140, "percent_of_heat": 7.4}, {"branch": 2, "at": "q = (2/7, 0, 0)", "equivalent_wavevectors": 6, "frequency_cm-1": 18, "speed_km_per_s": 2.0, "lifetime_ps": 140, "percent_of_heat": 7.4}, {"branch": 3, "at": "q = (1/7, 1/7, 1/7)", "equivalent_wavevectors": 8, "frequency_cm-1": 29, "speed_km_per_s": 3.7, "lifetime_ps": 21, "percent_of_heat": 5.6}, {"branch": 3, "at": "q = (2/7, 0, 0)", "equivalent_wavevectors": 6, "frequency_cm-1": 39, "speed_km_per_s": 4.1, "lifetime_ps": 20, "percent_of_heat": 4.7}, {"branch": 6, "at": "q = (3/7, 1/7, 1/7)", "equivalent_wavevectors": 24, "frequency_cm-1": 57, "speed_km_per_s": 3.0, "lifetime_ps": 9.4, "percent_of_heat": 3.6}, {"branch": 1, "at": "q = (2/7, 2/7, 0)", "equivalent_wavevectors": 12, "frequency_cm-1": 25, "speed_km_per_s": 2.0, "lifetime_ps": 38, "percent_of_heat": 3.4}], "heat_capacity_weighted_anharmonic_linewidth_percent_of_frequency": 3.7, "cubic_forces_at_classical_thermal_displacements_percent_of_harmonic": 18, "four_phonon_percent_of_heat_carrying_phonons_scattering": 12, "tunnelling_percent_of_conductivity": 6}, "ground_state": {"method": "r²SCAN", "program": "dft", "energy_above_hull_meV_per_atom": 32, "magnetic_order": "none"}, "notes_on_the_results": {"notes": ["The conductivity would be 13% higher without four-phonon scattering, and unchanged in the relaxation-time approximation.", "Our own correction for the longest sound waves, which phono3py's mesh samples poorly, gives 20% of the conductivity.", "The grains' walls are taken to scatter every phonon. The conductivity in grains includes 0.16 W/(m K) of tunnelling, which was calculated again with the walls' scattering added to the modes' widths.", "Tunnelling isn't calculated again for the mean values without four-phonon scattering and with one isotope of each element, but is held at 0.18 W/(m K).", "By the fitted force constants, the lowest optical mode at Γ is 44 cm⁻¹, with 79% of its kinetic energy on Cu and 21% on S (12% on S1); and the lowest mode of the waves that double the cell, at X, is 41 cm⁻¹, moving the atoms mostly across the wavevector, with 77% of its kinetic energy on Cu and 23% on S (12% on S1 and 11% on S2). A mode can be low because its atoms are heavy, so these shares needn't show which atom is held most loosely.", "A separate calculation of its harmonic spectrum, by frozen waves, found no imaginary mode at its own wavevectors."]}, "run_times": {"this_property": ["Drawing of randomly displaced supercells: 1 s on 4 vCPUs (AMD EPYC).", "r²SCAN single point, 58 runs: from 11 s (64 atoms, 9 k-points) to 39 s (80 atoms, 12 k-points) on 16 vCPUs (AMD EPYC), summing to 21 min.", "r²SCAN DFPT permittivity and Born charges with their ground state (16 atoms, 4×4×4 k-mesh, further k-points of its own for the field's response): 13 s on 16 vCPUs (AMD EPYC).", "phono3py and FourPhonon, phonon Boltzmann transport with three-phonon scattering and randomly sampled four-phonon processes, after a fit of force constants to given forces (16 atoms, 343 three-phonon q-points): 62 s on 16 vCPUs (AMD EPYC).", "Together these used 5.8 vCPU-hours."]}}